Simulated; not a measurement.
{"formula": "Ba2NBr", "space_group": "R-3m", "property": "large polarons", "method": {"name": "r²SCAN+rVV10, by Fröhlich's model and Feynman's solution of it, from the band masses, the Born charges and the vibrations at Γ, with the response to a field in r²SCAN", "program": "dft", "known_error": "In our tests on six simple semiconductors and halides, the electrons' coupling lay within 20% of the value that follows from measurements in five (listed by Devreese, arXiv:cond-mat/0004497) and was half of it in CuCl (whose measured phonon we took from memory), and holes, edges of d or f bands and compounds of Pb, Bi or Po weren't tested."}, "notes": ["Spin–orbit coupling is left out. Where an edge is made of the levels of Br, other than s levels, it can change that carrier's mass severalfold, and the other values change with the mass.", "Masses are in electron masses, at the polar phonons' energy from each band edge, and α is the Fröhlich coupling. The model leaves out short-range forces, which can trap a carrier whatever its α.", "Here k is in the reciprocal vectors of the cell that is given.", "The remaining notes are on the crystal's structure and ground state.", "A real form can lie above another if it is made at high pressure or temperature. DFT can also misrank two forms, as r²SCAN puts rutile above anatase, and hcp Co above bcc.", "The gap in r²SCAN+rVV10 is typically 20 to 30% too narrow, by our tests."], "caution": "Some of these results are doubtful; see the notes after them.", "structure": {"cell": {"a": 4.11, "c": 23.607}, "sites": [["Ba", "6c", 0, 0, 0.2714], ["N", "3a", 0, 0, 0], ["Br", "3b", 0, 0, 0.5]], "relaxed_in": "r²SCAN+rVV10", "starting_structure": "a calculated one from the Materials Project"}, "values": {"electron_frohlich_coupling": 2.52, "electron_polaron_binding_meV": 94, "electron_polaron_mass_m_e": 0.98, "hole_frohlich_coupling": 4.54, "hole_polaron_binding_meV": 175, "hole_polaron_mass_m_e": null, "mean_longitudinal_polar_phonon_meV": 36}, "ground_state": {"method": "r²SCAN+rVV10", "program": "dft", "energy_above_hull_meV_per_atom": 7, "magnetic_order": "none"}, "notes_on_the_results": {"notes": ["ε∞ is 4.98 and ε₀ is 32.1, and 1/ε∞ − 1/ε₀, as a mean over directions, is 0.165. The longitudinal polar modes that screen most lie between 25 and 50 meV.", "Electrons, at the zone-boundary point k = (0, 0.5, 1): the conductivity mass is 0.55, and α uses ⟨√m⟩² = 0.60. Summed over the polar modes, α is 2.52, and with a mean phonon of 36 meV the length √(ħ/2mω) is 13.3 Å. The polaron is bound by 94.3 meV, and its mass is 0.98. By direction and band, the masses run from about 0.38 to 1.4 or more, so one mass stands for them only roughly.", "Holes, at the zone-boundary point k = (0, 0.5, 1): the conductivity mass is 1.6, and α uses ⟨√m⟩² = 1.9. Summed over the polar modes, α is 4.54, and with a mean phonon of 36 meV the length √(ħ/2mω) is 7.4 Å. The polaron is bound by 175 meV, and its mass is 8.6. With the band's anisotropy, the coupling is taken to add to the polaron's mass as α = 5.59 would in a round band. By direction and band, the masses run from about 0.76 to 3.7 or more, so one mass stands for them only roughly. The polaron's mass counts as no value, since at so strong a coupling it rises steeply with any error in α, and the carrier may trap itself.", "With so narrow a calculated gap, ε∞ and a light band's mass can be far off, and the polarons' values with them.", "The remaining notes are on the crystal's structure and ground state.", "The crystal lies 7 meV per atom above another structure of this formula, one from our own calculations in space group P-3m1."]}, "run_times": {"this_property": ["r²SCAN+rVV10 finite-difference Γ-point phonons with their ground state (4 atoms, 242 k-points): 9 s on 16 vCPUs (AMD EPYC).", "r²SCAN DFPT permittivity and Born charges with their ground state (4 atoms, 242 k-points, further k-points of its own for the field's response): 19 s on 4 vCPUs (AMD EPYC).", "r²SCAN+rVV10 single point with band energies (4 atoms, 100 k-points, bands at 98 k-points): 9 s on 4 vCPUs (Intel Xeon).", "Together these used 4.3 vCPU-minutes."]}}